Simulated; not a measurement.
{"formula": "Ti6NiSb2", "space_group": "P-62m", "property": "magnetic moments under pressure", "method": {"name": "r²SCAN, from cells of slightly less and more volume with the shape and atoms relaxed, at 0 K", "program": "dft", "known_error": "In our tests of r²SCAN on three strongly magnetic metals, the net moment's fall with pressure was within 12% of the measured one in two of them, but three times too small in YFe₂, and in 29 crystals whose d ln m/d ln V was 1 or more, another meta-GGA found no magnetic order in half, and typically differed by a factor of two in the rest."}, "notes": ["The values leave out spin–orbit coupling."], "caution": "The crystal's structure or ground state is in some doubt; see the notes after the results.", "structure": {"cell": {"a": 7.238, "c": 3.463}, "sites": [["Ti", "3f", 0.3928, 0, 0], ["Ti", "3g", 0.7627, 0, 0.5], ["Ni", "1a", 0, 0, 0], ["Sb", "2d", "1/3", "2/3", 0.5]], "relaxed_in": "r²SCAN", "starting_structure": "a calculated one from the Open Quantum Materials Database"}, "values": {"log_moment_slope_with_log_volume": 7.85, "hydrostatic_bulk_modulus_GPa": 119}, "ground_state": {"method": "r²SCAN", "program": "dft", "energy_above_hull_meV_per_atom": 0, "magnetic_order": "antiferromagnetic"}, "notes_on_the_results": {"notes": ["With 2% less and more volume (steps of 0.02 in ln V), and the shape and atoms relaxed, in the same magnetic order, the pressure changes by +2.50 and −2.26 GPa, which is a bulk modulus of 119 GPa. Each 1% of volume changes a by 0.24% and c by 0.52%.", "The integral of the spin density's size, which is 0.25 μB per atom, changes by −15.98% when squeezed and by +15.44% when stretched, so d ln m/d ln V is 7.85.", "The remaining notes are on the crystal's structure and ground state.", "Only some starts reach its moments, and DFT often gives such a metal moments that the real one lacks, so this one's may not be real.", "In its magnetic order, a distortion strains the crystal by up to 0.2%, which is averaged out in the structure that is given."]}, "run_times": {"this_property": ["r²SCAN relaxation in a fixed cell, 6 runs (18 atoms, 300 k-points, spin-polarised): from 1.9 min (3 steps) to 5.2 min (5 steps) on 16 vCPUs (AMD EPYC), summing to 18 min."]}}